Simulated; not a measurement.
{"series": "Grain boundaries in Al (fcc): twist on (111)", "what_changes": "the twist angle", "about": "These values are gathered from the members' own records, and the series may have further members that aren't given here. A pair of members is compared in the methods that have both. The methods disagree on it if two put it in opposite orders, each by more than any stated margin, and it's otherwise too close to tell if one is within that margin. Signs are counted likewise. A percentage is null where the mean size is within the margin. Agreement between methods doesn't show that they're right.", "quantities": [{"quantity": "the boundary's energy, in J/m²", "methods_and_checks": ["DFT at 0 K in the DFT code, on the lowest form that a search with potentials found, but for any that was set aside. r²SCAN relaxed it, and PBEsol and RPBE are single points, scaled to their own bulk volumes. The parted faces keep the boundary's repeat, with no larger reconstruction, and may keep part of the boundary. This sort missed its lab check, of clean boundaries in metals. The median of three of our higher-energy boundaries stood for a polycrystal. The energies were measured hot, and ours are at 0 K. Works of separation are unchecked."], "members": [{"member": "21.8°, Σ21 (111) twist boundary", "r²SCAN": 0.324, "PBEsol": 0.255, "RPBE": 0.229}, {"member": "27.8°, Σ13 (111) twist boundary", "r²SCAN": 0.318, "PBEsol": 0.246, "RPBE": 0.22}, {"member": "32.2°, Σ39 (111) twist boundary", "r²SCAN": 0.318, "PBEsol": 0.246, "RPBE": 0.22}, {"member": "38.2°, Σ7 (111) twist boundary", "r²SCAN": 0.322, "PBEsol": 0.252, "RPBE": 0.227}, {"member": "60.0°, Σ3 (111)[1-10] symmetric tilt boundary", "r²SCAN": 0.067, "PBEsol": 0.056, "RPBE": 0.054}], "agreement": {"margin": 0.02, "all methods": {"on_each_member's_sign": {"agree": 5, "disagree": 0}, "on_each_pair's_order": {"agree": 4, "disagree": 0, "too_close_to_tell": 6}}, "PBEsol against r²SCAN": {"on_each_member's_sign": {"agree": 5, "disagree": 0}, "on_each_pair's_order": {"agree": 4, "disagree": 0, "too_close_to_tell": 6}, "mean_difference": -0.0588, "mean_absolute_difference_as_percent_of_the_mean_size": 21.8, "mean_absolute_difference_in_changes_between_members_as_percent_of_their_mean_size": 24.1}, "RPBE against r²SCAN": {"on_each_member's_sign": {"agree": 5, "disagree": 0}, "on_each_pair's_order": {"agree": 4, "disagree": 0, "too_close_to_tell": 6}, "mean_difference": -0.0798, "mean_absolute_difference_as_percent_of_the_mean_size": 29.6, "mean_absolute_difference_in_changes_between_members_as_percent_of_their_mean_size": 33.4}}}, {"quantity": "the work of separation, in J/m²", "methods_and_checks": ["DFT at 0 K in the DFT code, on the lowest form that a search with potentials found, but for any that was set aside. r²SCAN relaxed it, and PBEsol and RPBE are single points, scaled to their own bulk volumes. The parted faces keep the boundary's repeat, with no larger reconstruction, and may keep part of the boundary. This sort missed its lab check, of clean boundaries in metals. The median of three of our higher-energy boundaries stood for a polycrystal. The energies were measured hot, and ours are at 0 K. Works of separation are unchecked."], "members": [{"member": "21.8°, Σ21 (111) twist boundary", "r²SCAN": 1.52, "PBEsol": 1.67, "RPBE": 1.25}, {"member": "27.8°, Σ13 (111) twist boundary", "r²SCAN": 1.52, "PBEsol": 1.68, "RPBE": 1.26}, {"member": "32.2°, Σ39 (111) twist boundary", "r²SCAN": 1.52, "PBEsol": 1.68, "RPBE": 1.26}, {"member": "38.2°, Σ7 (111) twist boundary", "r²SCAN": 1.53, "PBEsol": 1.68, "RPBE": 1.26}, {"member": "60.0°, Σ3 (111)[1-10] symmetric tilt boundary", "r²SCAN": 1.82, "PBEsol": 1.91, "RPBE": 1.47}], "agreement": {"margin": 0.04, "all methods": {"on_each_member's_sign": {"agree": 5, "disagree": 0}, "on_each_pair's_order": {"agree": 4, "disagree": 0, "too_close_to_tell": 6}}, "PBEsol against r²SCAN": {"on_each_member's_sign": {"agree": 5, "disagree": 0}, "on_each_pair's_order": {"agree": 4, "disagree": 0, "too_close_to_tell": 6}, "mean_difference": 0.142, "mean_absolute_difference_as_percent_of_the_mean_size": 9.0, "mean_absolute_difference_in_changes_between_members_as_percent_of_their_mean_size": 24.6}, "RPBE against r²SCAN": {"on_each_member's_sign": {"agree": 5, "disagree": 0}, "on_each_pair's_order": {"agree": 4, "disagree": 0, "too_close_to_tell": 6}, "mean_difference": -0.282, "mean_absolute_difference_as_percent_of_the_mean_size": 17.8, "mean_absolute_difference_in_changes_between_members_as_percent_of_their_mean_size": 31.1}}}, {"quantity": "the excess volume, in Å³/Å²", "methods_and_checks": ["DFT at 0 K in the DFT code, on the lowest form that a search with potentials found, but for any that was set aside. r²SCAN relaxed it, and PBEsol and RPBE are single points, scaled to their own bulk volumes. The parted faces keep the boundary's repeat, with no larger reconstruction, and may keep part of the boundary. This sort missed its lab check, of clean boundaries in metals. The median of three of our higher-energy boundaries stood for a polycrystal. The energies were measured hot, and ours are at 0 K. Works of separation are unchecked."], "members": [{"member": "21.8°, Σ21 (111) twist boundary", "r²SCAN": 0.17}, {"member": "27.8°, Σ13 (111) twist boundary", "r²SCAN": 0.18}, {"member": "32.2°, Σ39 (111) twist boundary", "r²SCAN": 0.2}, {"member": "38.2°, Σ7 (111) twist boundary", "r²SCAN": 0.17}, {"member": "60.0°, Σ3 (111)[1-10] symmetric tilt boundary", "r²SCAN": 0.02}]}]}